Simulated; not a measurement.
{"formula": "Fe3NiSi4", "space_group": "R3", "property": "relaxed structure and formation energy", "method": {"name": "r²SCAN", "program": "dft", "known_error": "On magnetic metals in our tests, it missed measured formation enthalpies by 0.08 eV per atom and volumes by 2% on average. Its competing phases and elements may have used any of our builds. Put on one zero, their energies agreed within 0.13 meV per atom in nine of ten, but about one magnetic run in fifty ended in another state."}, "notes": ["A learned potential took the relaxation's first steps, and DFT finished it. No distortion of lower symmetry was looked for, except any that an order of spins or orbitals brings, so the crystal may be unstable against one.", "The hull is built from a list of measured and predicted phases of these elements, in the same method. Most of those were relaxed by a learned potential and then loosely by DFT, which in a few left the potential's cell as it was.", "In our tests the cohesive energies of 22 transition metals missed by 0.4 eV per atom on average, and a compound carries its elements' errors in proportion.", "The states at the Fermi level are averaged over about 0.1 eV.", "A label such as Si1 counts that element's sites, in the structure's order.", "The formation energy is relative to ferromagnetic bcc Fe, ferromagnetic fcc Ni and diamond Si.", "Our list of phases has no other structure of this formula, so none was compared.", "r²SCAN puts the magnetic metals Cr, Fe and Co too low in energy beside many of their compounds, so one that has been made can seem unstable, most of all where that element is among its competing phases. In our tests, the formation energies of CoSb, Co₂P, Zr₂Co, HfCo₂, FeGe, FeSi and Cr₃Si lay about 0.1 to 0.2 eV per atom above measured ones, but those of Pt's alloys with Cr or Fe (CrPt₃, FePt, FePt₃ and Fe₃Pt) lay about as far below.", "r²SCAN can give a metal moments that are too large, or that the real one lacks, and can choose the wrong order."], "structure": {"cell": {"a": 6.237, "c": 7.702}, "sites": [["Fe", "9b", 0.019, 0.7545, 0], ["Ni", "3a", 0, 0, 0.5214], ["Si", "3a", 0, 0, 0.2181], ["Si", "9b", 0.1009, 0.3952, 0.4371]], "relaxed_in": "r²SCAN", "before_relaxation": {"source": "a guess, made by putting other elements into another crystal's structure, and relaxing or resizing it with learned potentials", "space_group": "R3", "cell": {"a": 6.223, "c": 7.699}, "sites": [["Fe", "9b", 0.02, 0.7556, 0], ["Ni", "3a", 0, 0, 0.5208], ["Si", "3a", 0, 0, 0.219], ["Si", "9b", 0.1006, 0.3951, 0.4374]]}}, "values": {"formation_energy_eV_per_atom": -0.341, "energy_above_hull_meV_per_atom": 0, "cohesive_energy_eV_per_atom": 5.01, "band_gap_eV": 0.0, "states_at_fermi_level_per_eV_per_atom": 0.18, "unenhanced_sommerfeld_coefficient_mJ_per_K2_per_mol_of_atoms": 0.44, "density_g_per_cm3": 6.5, "volume_Å3_per_atom": 10.81, "magnetic_order": "ferromagnetic", "kind_of_order_is_decided_in_this_method": true, "net_moment_μB_per_formula_unit": 2.12, "dimensions_of_bonding": 3, "is_polar": true, "nearest_neighbours_Å": {"Fe–Si": 2.26, "Ni–Si": 2.31}, "neighbours": {"Fe": "7 Si at 2.26 to 2.46 Å, 2 Ni at 2.68 and 2.70 Å and 4 Fe (2 at 2.71 and 2 at 2.76 Å)", "Ni": "7 Si (3 at 2.31, 1 at 2.34 and 3 at 2.49 Å) and 6 Fe (3 at 2.68 and 3 at 2.70 Å)", "Si1": "6 Fe (3 at 2.32 and 3 at 2.45 Å), 1 Ni at 2.34 Å and 3 Si at 2.69 Å", "Si2": "5 Fe at 2.26 to 2.46 Å, 2 Ni at 2.31 and 2.49 Å and 6 Si at 2.69 to 2.79 Å"}, "lowest_mixture_of_other_formulas": [{"formula": "FeSi", "space_group": "P2_13", "share_of_atoms": 0.5, "formation_energy_eV_per_atom": -0.276, "structure_is_from": "the Materials Project"}, {"formula": "FeNiSi2", "space_group": "R3", "share_of_atoms": 0.5, "formation_energy_eV_per_atom": -0.388, "structure_is_from": "our own calculations"}], "energy_above_that_mixture_meV_per_atom": -10}, "notes_on_the_results": {"notes": ["The relaxed crystal is itself among the listed phases, one built by analogy with a form of MnFe₃Si₄.", "It has no gap, as the valence and conduction bands overlap, by at least 0.39 eV."]}, "run_times": {"relaxation_and_ground_state": ["The learned potential PET-OMat, first guess at the structure, which DFT may not use (8 atoms): 10 s on 4 vCPUs (AMD EPYC).", "r²SCAN single point, 4 runs (8 atoms): from 7 s (432 k-points, light settings) to 17 s (432 k-points, spin-polarised, light settings) on 4 vCPUs (AMD EPYC), summing to 52 s.", "r²SCAN single point, 16 runs (spin-polarised): from 12 s (8 atoms, 1,024 k-points) to 74 s (16 atoms, 6×6×6 k-mesh, light settings) on 16 vCPUs (AMD EPYC), summing to 7.9 min.", "r²SCAN relaxation, 5 runs (spin-polarised): from 14 s (8 atoms, 432 k-points, 5 steps) to 76 s (16 atoms, 192 k-points, 9 steps) on 16 vCPUs (AMD EPYC), summing to 3.1 min.", "r²SCAN single point (16 atoms, 216 k-points, spin-polarised, light settings): 3.8 min on 16 vCPUs (AMD EPYC).", "r²SCAN single point with band energies, 5 runs (8 atoms, 1,024 k-points, spin-polarised): from 13 s (bands at 22 k-points) to 34 s (bands at 834 k-points) on 16 vCPUs (AMD EPYC), summing to 2.0 min.", "Together these used 4.6 vCPU-hours."]}}